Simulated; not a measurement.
{"formula": "K2Mg2Nb4O13", "space_group": "C2/m", "property": "relaxed structure and formation energy", "method": {"name": "r²SCAN", "program": "dft", "known_error": "On oxides and halides in our tests, it missed measured formation enthalpies by 0.07 eV per atom and volumes by 1% on average. Its competing phases and elements may have used any of our builds. Put on one zero, their energies agreed within 0.13 meV per atom in nine of ten, but about one magnetic run in fifty ended in another state."}, "notes": ["A learned potential took the relaxation's first steps, and DFT finished it. No distortion of lower symmetry was looked for, except any that an order of spins or orbitals brings, so the crystal may be unstable against one.", "The hull is built from a list of measured and predicted phases of these elements, in the same method. Most of those were relaxed by a learned potential and then loosely by DFT, which in a few left the potential's cell as it was.", "In our tests the cohesive energies of 22 transition metals missed by 0.4 eV per atom on average, and a compound carries its elements' errors in proportion.", "A label such as Nb1 counts that element's sites, in the structure's order.", "The formation energy is relative to bcc K, hcp Mg, bcc Nb and O₂ molecules.", "Our list of phases has no other structure of this formula, so none was compared.", "In a wide-gap oxide of Ti, V, Nb, Ta, Mo or W, the gap in r²SCAN is typically 0 to 15% below the measured edge of absorption, by our tests."], "structure": {"cell": {"a": 15.878, "b": 3.893, "c": 9.477, "beta": 99.41}, "sites": [["K", "4i", 0.4466, 0, 0.2468], ["Mg", "4i", 0.2374, 0, 0.7645], ["Nb", "4i", 0.1211, 0, 0.0808], ["Nb", "4i", 0.1632, 0, 0.4314], ["O", "2a", 0, 0, 0], ["O", "4i", 0.0671, 0, 0.2997], ["O", "4i", 0.1312, 0, 0.6069], ["O", "4i", 0.1652, 0, 0.9179], ["O", "4i", 0.2268, 0, 0.2406], ["O", "4i", 0.2994, 0, 0.5673], ["O", "4i", 0.3702, 0, 0.887]], "relaxed_in": "r²SCAN", "before_relaxation": {"source": "a calculated one from the Open Quantum Materials Database", "space_group": "C2/m", "cell": {"a": 15.785, "b": 3.907, "c": 9.493, "beta": 99.11}, "sites": [["K", "4i", 0.4463, 0, 0.2486], ["Mg", "4i", 0.2367, 0, 0.7598], ["Nb", "4i", 0.1221, 0, 0.0803], ["Nb", "4i", 0.1615, 0, 0.4306], ["O", "2a", 0, 0, 0], ["O", "4i", 0.0636, 0, 0.2983], ["O", "4i", 0.1278, 0, 0.6078], ["O", "4i", 0.1662, 0, 0.9147], ["O", "4i", 0.2291, 0, 0.2419], ["O", "4i", 0.3, 0, 0.5683], ["O", "4i", 0.3689, 0, 0.8853]]}}, "values": {"formation_energy_eV_per_atom": -2.881, "energy_above_hull_meV_per_atom": 12, "cohesive_energy_eV_per_atom": 6.11, "band_gap_eV": 3.44, "gap_is_direct": false, "least_direct_gap_eV": 3.67, "density_g_per_cm3": 4.06, "volume_Å3_per_atom": 13.76, "magnetic_order": "none", "dimensions_of_bonding": 3, "is_polar": false, "nearest_neighbours_Å": {"Nb–O": 1.8, "Mg–O": 1.99, "K–O": 2.72}, "neighbours": {"K": "8 O (6 at 2.72 to 2.91 and 2 at 3.26 Å) [2 more O at 3.36 to 3.43 Å]", "Mg": "6 O at 1.99 to 2.25 Å [MgO₆ octahedron, uneven bonds, angles 77 to 103°]", "Nb1": "6 O (5 at 1.80 to 2.07 and 1 at 2.37 Å) [NbO₆ octahedron, uneven bonds, angles 74 to 104°]", "Nb2": "6 O (2 at 1.81 to 1.82 and 4 at 2.03 to 2.33 Å, the nearest two 108° apart) [NbO₆ octahedron, uneven bonds, angles 76 to 108°]", "O1": "2 Nb at 1.95 Å (180° apart) and 4 K at 3.26 Å", "O2": "2 Nb at 1.81 and 2.37 Å (103° apart) and 2 K at 2.72 Å", "O3 and O4": "1 Nb at 1.80 to 1.82 Å, 1 Mg at 1.99 to 2.06 Å and 2 K at 2.79 to 2.91 Å", "O5": "2 Mg at 2.03 Å and 2 Nb at 2.07 and 2.21 Å", "O6": "3 Nb (2 at 2.03 and 1 at 2.33 Å) and 1 Mg at 2.25 Å", "O7": "2 Nb at 1.97 Å (162° apart) and 1 Mg at 2.23 Å"}, "shortest_distances_of_other_pairs_Å": {"Mg–Nb": 3.15, "Nb–Nb": 3.28, "K–Mg": 3.5, "K–Nb": 3.67, "K–K": 3.89, "Mg–Mg": 3.89}, "lowest_mixture_of_other_formulas": [{"formula": "KNbO3", "space_group": "R3m", "share_of_atoms": 0.476, "formation_energy_eV_per_atom": -2.777, "structure_is_from": "the Materials Project"}, {"formula": "MgNb2O6", "space_group": "Pbcn", "share_of_atoms": 0.286, "formation_energy_eV_per_atom": -2.993, "structure_is_from": "the Materials Project"}, {"formula": "Mg4Nb2O9", "space_group": "P-3c1", "share_of_atoms": 0.238, "formation_energy_eV_per_atom": -3.001, "structure_is_from": "the Materials Project"}], "energy_above_that_mixture_meV_per_atom": 12}, "notes_on_the_results": {"notes": ["Through its 6 O, Mg shares edges with 5 Nb, and corners with 2 Mg (Mg–O–Mg 147°) and 1 Nb. Through its 6 O, Nb1 shares edges with 2 Mg and 1 Nb, and corners with 1 Mg and 3 Nb (Nb–O–Nb 162 to 180°). Through its 6 O, Nb2 shares edges with 3 Mg and 3 Nb, and corners with 2 Nb (Nb–O–Nb 146°). That count leaves out K.", "No moments survive from a start with parallel spins.", "The band gap is indirect, from a point near k = (1, 0.42, 0) to Γ. The least direct gap lies at a point near k = (0.4, 0, −0.07). Here k is in the reciprocal axes of the conventional cell."]}, "run_times": {"relaxation_and_ground_state": ["The learned potential PET-MAD, first guess at the structure, which DFT may not use (21 atoms): 10 s on 4 vCPUs (Intel Xeon).", "r²SCAN single point (21 atoms, 36 k-points, spin-polarised): 38 s on 4 vCPUs (Intel Xeon).", "r²SCAN single point (21 atoms, 144 k-points): 11 s on 16 vCPUs (Intel Xeon).", "r²SCAN relaxation (21 atoms, 36 k-points, 7 steps): 9 s on 16 vCPUs (Intel Xeon).", "r²SCAN single point with band energies, 2 runs (21 atoms, 36 k-points): 15 s (bands at 99 k-points) and 18 s (bands at 45 k-points) on 16 vCPUs (Intel Xeon).", "r²SCAN single point with band energies (21 atoms, 36 k-points, bands at 10 k-points): 19 s on 4 vCPUs (Intel Xeon).", "Together these used 19 vCPU-minutes."]}}